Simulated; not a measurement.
{"defect": "interstitial C", "place": "4.6 Å into the amorphous SiO₂ from interface 2, 4H-SiC(11-20) under SiO₂", "stack": "SiO₂ on 4H-SiC(11-20)", "series": ["interstitial C in a stack of SiO₂ on 4H-SiC(11-20), by its depth at interface 2, 4H-SiC(11-20) under SiO₂"], "model": "The clean cell has 247 atoms and is 10.7 × 10.1 Å in the plane. It repeats 15 Å of 4H-SiC and 11 Å of amorphous SiO₂, with no vacuum. In the plane the 4H-SiC has r²SCAN's lattice constant (a = 3.078 Å). The film is one small, fully bonded network of about 2.2 g/cm³, which stands in for the glass. Interface 1 has seven Si–O, four C–Si and three C–O bonds to the film. Interface 2 has seven Si–O, five C–Si and two C–O bonds to the film. The cell is one of 48 networks that were annealed by switching bonds under a model of springs, with four H atoms on chosen sorts of site. The learned potential PET-MAD relaxed the lowest, and r²SCAN chose among eight for a low energy, a clean gap, a small field in the channel and a usual density. The cell was aged until 47 anneals and pushes with PET-MAD proposed nothing that r²SCAN put 0.01 eV lower. r²SCAN then relaxed its atoms and its period. A real interface has many local structures, and this is only one.", "method": "Plane-wave PAW DFT in our DFT code, with waves that fade out about a cutoff of 510 eV and end at 561, the one k-point (¼, ¼, ¼) and 0.01 eV of Gaussian smearing. The meta-GGA r²SCAN and the screened hybrid HSE06 each relaxed all the atoms, at a fixed lattice. The learned potential PET-MAD, which knows no charge, relaxed 82 starts near this site and proposed 28 forms. Rough neutral single points, and then the relaxed states' orbitals, suggested which charges could be stable with the Fermi level between about -1.6 and 4.7 eV on HSE06's scale below. No charge past ±4 was tried, nor past ±2 in a cell that differs from the clean one only by an O atom or an added H. r²SCAN relaxed the likeliest forms, and some that were built by rule, with the charge +2, +1, 0, −1, −2 or −3. In each charge that it held, it also relaxed any new form among the lowest two that another learned potential found from those forms and 32 or more distortions. That search had two rounds, whose starts and forms are counted together, repeats included. The second had more and other distortions, and handed up to twice as many forms to r²SCAN. In the end, in the model of the images, one Gaussian and its dipole were replaced, unless that gave a lower energy, by three Gaussian charges of either sign, at the defect's centre and 4 Å above and below it, which add up to its own and are fitted to the far atoms' potential. The forms were then ranked again. HSE06 relaxed the lowest of them and further starts, with the charge +2, +1, 0, −1 or −2. Each charge's lowest state was then solved again, in every functional, with a free spin and a search for lower electronic states. A charge counts only if it stays at the defect. Its periodic images are removed by this study's own solution of Komsa and Pasquarello's model, with a Gaussian charge and a fitted dipole between layers of calculated permittivity, lined up at the far atoms. As a check, HSE06 relaxed each state again in a cell of twice the area, without that search. A layer's band edges are calculated apart, in the same functional on a k-mesh, and lined up by the potential at its inner atoms. They are the bulk material's, and lack a thin layer's confinement, though a monolayer's are those of the lone sheet. A crystal's have r²SCAN's shift from spin–orbit coupling, which nothing else has, and a glass's lie in the tails of its bands. No energy has vibrations or temperature.", "known_errors": "Against 10 measured levels of dangling bonds at Si and SiC under SiO₂, HSE06 was 0.58 eV off on average (28% of the gap). That failed our check, as it did no better between like cases than predicting no change. On Si its +1/0 levels were on average 0.31 eV too low (28%), and its 0/−1 levels 0.13 eV too high (12%). On SiC those of a C adatom over a second-layer C, which may not be the measured centre, were 2.01 eV too high (62%). On the hollow site, which was tried afterwards, its +1/0 level was 0.43 eV too low (13%), and its 0/−1 level 0.92 eV too high (28%). Against 46 measured levels of main-group defects in bulk crystals, placed in the middle of such stacks' channels, HSE06 gave a value for 43, and was 0.13 eV off on average (7% of the gap). That missed our marks, but beat predicting no change between like cases. Against 24 measured levels of transition metals placed likewise, HSE06 was 0.18 eV off on average (13% of the gap). That passed our check. Against 9 measured levels in insulators, which are less surely assigned, HSE06 gave a value for 7, and was 0.54 eV off on average (8% of the insulator's calculated gap), mostly too low. That missed our marks, but beat predicting no change between like cases. Against 36 measured valence offsets at insulators, HSE06 was 0.73 eV off on average (36% of their size), mostly too low. That missed our marks, but beat predicting no change between like cases. HSE06's isotropic hyperfine couplings were a median of 22% from 9 measured ones. That missed our marks, but beat predicting no change between like cases. A 4×4 k-mesh moved r²SCAN's formation energies of seven defects by up to 0.03 eV (about 1%) in a stack on Si that is 12 Å wide, and a Si vacancy's by 0.18 eV (about 5%) in one of 11 Å. The search for forms had one round unless the method says two, and it can miss a lower one, above all in a glass. After one round, a harder search put some charge over 0.1 eV lower in r²SCAN in 18 of 70 random defects, by 0.55 eV on average (19% of those formation energies) and up to 1.3. After two, a third round did so in 8 of 50 others, by 0.47 eV on average (23% of those formation energies) and up to 1.0. A state with fewer than two unpaired electrons had our DFT code's light search for lower electronic states, and its standard one lowered none of 180 such states. In 139 defects, VASP's r²SCAN levels on the same structures differed by 0.02 eV on average (0.8% of the first layer's HSE06 gap).", "notes": ["In HSE06 these atoms have left their sites in the clean stack, by up to 1.8 Å: in charge +2, +1 and 0, O237. The energies and levels of such a charge include that rearrangement.", "In charge +2 the atoms ended in different forms in HSE06 and r²SCAN, so part of their difference is one of structure.", "In HSE06's charge +2 the defect's rebonding has left Si13 short of a bond, about 7 Å away and 0.9 Å into the 4H-SiC from interface 2, 4H-SiC(11-20) under SiO₂. A carrier on such an atom counts as staying at the defect, but the place given doesn't follow it there.", "The defect may have further levels in its own layer's wider gap, since a charge whose orbital lies in the bands of 4H-SiC can't be kept on it here.", "At a level outside the gap of 4H-SiC, one of the two charges would in time give its carrier to those bands. It stays at the defect here, since this thin cell's gap is wider or its own atoms hold it."], "conventions": "Edges, levels and orbitals count from each functional's own valence edge of 4H-SiC, where that layer comes nearest to the defect. A formation energy has the Fermi level there, and exchanges atoms with graphite. A solid element has its r²SCAN structure, a dense k-mesh, and no spin unless it's Cr, Mn, Fe, Co or Ni. Atoms keep their numbers in the clean stack. The near atoms' places count from the defect's centre, with z across the layers. Each is at its periodic image nearest that, so a bond may cross the cell's edge. An IAO charge is an atom's charge in our DFT code's intrinsic atomic orbitals. A distortion includes any shift of whole layers against each other, which so small a cell can exaggerate.", "band_edges_eV": {"HSE06": {"4H-SiC": {"valence": 0.0, "conduction": 3.13}, "amorphous SiO₂": {"valence": -2.21, "conduction": 5.26}}, "HISS": {"4H-SiC": {"valence": 0.0, "conduction": 3.67}, "amorphous SiO₂": {"valence": -2.53, "conduction": 6.01}}, "TASK": {"4H-SiC": {"valence": 0.0, "conduction": 2.96}, "amorphous SiO₂": {"valence": -2.03, "conduction": 6.47}}, "r²SCAN": {"4H-SiC": {"valence": 0.0, "conduction": 2.6}, "amorphous SiO₂": {"valence": -1.79, "conduction": 4.57}}, "G₀W₀ from HSE06, in the bulk crystal, on HSE06's scale, with no like correction to the defect's levels": {"known_error": "G₀W₀'s edges aren't shown to be better than the hybrids'. It has no vertex terms or vibrations, its gap of Si is 1.41 eV, or 26% over the 1.12 measured at room temperature, and a start from r²SCAN made seven crystals' gaps 6 to 15% narrower.", "4H-SiC": {"valence": -0.68, "conduction": 3.01}}}, "lowest held charges as the Fermi level rises through the gap of 4H-SiC": {"HSE06": ["+2", "0", "−1"], "HISS": ["+2", "0", "−1"], "TASK": ["+2", "0"], "r²SCAN": ["+2", "0", "−1"]}, "charge_transition_levels": [{"charges": "+2/+1", "eV": {"HSE06": 1.26, "HISS": 1.63, "TASK": 0.73, "r²SCAN": 0.84}, "against 4H-SiC": {"in the gap": ["HSE06", "HISS", "TASK", "r²SCAN"]}, "in_HSE06": {"both_charges_can_be_the_lowest": false, "mass_weighted_distortion_angstrom_root_u": 9.8, "note": "The two charges differ in their bonds, so the distortion and any relaxation energy include that rebonding, which may have a barrier.", "from the edges of 4H-SiC, eV": {"over_valence": 1.26, "under_conduction": 1.88}, "from the edges of amorphous SiO₂, eV": {"over_valence": 3.46, "under_conduction": 4.01}, "at the fixed atoms of charge +2": {"vertical_level_eV": 2.44, "relaxation_energy_eV": 1.18}, "eV in a cell of twice the area": 1.21}}, {"charges": "+2/0", "eV": {"HSE06": 0.78, "HISS": 1.09, "TASK": 0.43, "r²SCAN": 0.4}, "against 4H-SiC": {"in the gap": ["HSE06", "HISS", "TASK", "r²SCAN"]}, "in_HSE06": {"both_charges_can_be_the_lowest": true, "mass_weighted_distortion_angstrom_root_u": 10.2, "note": "The two charges differ in their bonds, so the distortion and any relaxation energy include that rebonding, which may have a barrier.", "from the edges of 4H-SiC, eV": {"over_valence": 0.78, "under_conduction": 2.35}, "from the edges of amorphous SiO₂, eV": {"over_valence": 2.99, "under_conduction": 4.48}, "eV in a cell of twice the area": 0.75}}, {"charges": "+1/0", "eV": {"HSE06": 0.31, "HISS": 0.54, "TASK": 0.13, "r²SCAN": -0.03}, "against 4H-SiC": {"in the gap": ["HSE06", "HISS", "TASK"], "under the valence edge": ["r²SCAN"]}, "in_HSE06": {"both_charges_can_be_the_lowest": false, "mass_weighted_distortion_angstrom_root_u": 1.9, "from the edges of 4H-SiC, eV": {"over_valence": 0.31, "under_conduction": 2.83}, "from the edges of amorphous SiO₂, eV": {"over_valence": 2.51, "under_conduction": 4.96}, "at the fixed atoms of charge +1": {"vertical_level_eV": 1.51, "relaxation_energy_eV": 1.21}, "eV in a cell of twice the area": 0.3}}, {"charges": "0/−1", "eV": {"HSE06": 2.77, "HISS": 2.91, "TASK": 3.21, "r²SCAN": 2.26}, "against 4H-SiC": {"in the gap": ["HSE06", "HISS", "r²SCAN"], "over the conduction edge": ["TASK"]}, "in_HSE06": {"both_charges_can_be_the_lowest": true, "mass_weighted_distortion_angstrom_root_u": 14.2, "note": "The two charges differ in their bonds, so the distortion and any relaxation energy include that rebonding, which may have a barrier.", "from the edges of 4H-SiC, eV": {"over_valence": 2.77, "under_conduction": 0.36}, "from the edges of amorphous SiO₂, eV": {"over_valence": 4.98, "under_conduction": 2.49}, "at the fixed atoms of charge −1": {"vertical_level_eV": 0.24, "relaxation_energy_eV": 2.54}, "eV in a cell of twice the area": 2.83}}, {"charges": "−1/−2", "eV": {"HSE06": 3.97, "HISS": 4.5, "TASK": 3.59, "r²SCAN": 3.52}, "against 4H-SiC": {"over the conduction edge": ["HSE06", "HISS", "TASK", "r²SCAN"]}, "in_HSE06": {"both_charges_can_be_the_lowest": true, "mass_weighted_distortion_angstrom_root_u": 2.9, "from the edges of 4H-SiC, eV": {"over_valence": 3.97, "under_conduction": -0.83}, "from the edges of amorphous SiO₂, eV": {"over_valence": 6.18, "under_conduction": 1.3}, "at the fixed atoms of charge −2": {"vertical_level_eV": 2.52, "relaxation_energy_eV": 1.45}, "eV in a cell of twice the area": 3.92}}], "U = E(q+1) + E(q−1) − 2E(q), in eV, by q": {"+1": {"HSE06": -0.95, "HISS": -1.08, "TASK": -0.61, "r²SCAN": -0.87}, "0": {"HSE06": 2.47, "HISS": 2.37, "TASK": 3.08, "r²SCAN": 2.3}, "−1": {"HSE06": 1.2, "HISS": 1.58, "TASK": 0.38, "r²SCAN": 1.25}}, "charge_states": [{"charge": "+2", "formation_energy_eV": {"HSE06": 3.07, "HISS": 2.64, "r²SCAN": 3.91}, "in_HSE06": {"net_spin_moment_mu_B": 0, "atoms": [{"atom": "C248", "bonds_angstrom": {"O237": 1.109, "Si172": 2.006}, "bond_angles_degrees": [158.0], "iao_charge": 0.33}, {"atom": "Si13", "bonds_angstrom": {"C24": 1.816, "C4": 1.818, "C14": 1.842}, "bond_angles_degrees": [113.1, 115.4, 120.4], "iao_charge": 1.17, "iao_charge_in_the_clean_stack": 1.27}, {"atom": "O226", "bonds_angstrom": {"Si188": 1.659, "Si180": 1.662}, "bond_angles_degrees": [126.7], "iao_charge": -0.88, "iao_charge_in_the_clean_stack": -0.88}, {"atom": "Si172", "bonds_angstrom": {"O238": 1.581, "O220": 1.581, "O207": 1.591, "C248": 2.006}, "bond_angles_degrees": [86.2, 101.3, 110.0, 112.7, 116.9, 123.1], "iao_charge": 1.79, "iao_charge_in_the_clean_stack": 1.86}, {"atom": "O237", "bonds_angstrom": {"C248": 1.109}, "iao_charge": -0.04, "iao_charge_in_the_clean_stack": -0.93}, {"atom": "Si188", "bonds_angstrom": {"O244": 1.584, "O232": 1.61, "O234": 1.622, "O226": 1.659}, "bond_angles_degrees": [106.8, 107.4, 108.9, 110.8, 111.4, 111.5], "iao_charge": 1.81, "iao_charge_in_the_clean_stack": 1.85}], "new_bonds_angstrom": {"Si172–C248": 2.01, "Si188–O226": 1.66, "O237–C248": 1.11}, "broken_bonds_angstrom": {"Si13–O226": 2.56, "Si172–O237": 3.06, "Si188–O237": 3.28}, "largest_move_of_a_host_atom_angstrom": {"within 5 Å": 1.75, "beyond": 0.32}, "localised_orbitals": [{"eV": 1.92, "spin": "both", "filling": 0.0, "share_on_the_near_atoms": 0.99, "largest_shares": {"C248": 0.56, "O237": 0.27}}, {"eV": 2.29, "spin": "both", "filling": 0.0, "share_on_the_near_atoms": 0.92, "largest_shares": {"C248": 0.51, "O237": 0.23}}], "included_correction_for_periodic_images_eV": 0.71, "near_atoms_angstrom": {"C248": [0.16, -0.58, -0.26], "O237": [0.76, -1.18, 0.45], "Si172": [-0.23, 0.61, -1.83], "O220": [-0.5, 1.99, -1.11], "O232": [-1.95, -1.41, 0.84], "O207": [1.26, 0.32, -2.29], "O234": [-0.39, -0.31, 2.6], "Si188": [-1.94, -0.56, 2.21], "O238": [-1.5, 0.07, -2.61], "O223": [2.05, -2.11, -1.77], "O244": [-2.71, 0.8, 1.98], "Si167": [2.4, -0.84, -2.7], "Si190": [-3.03, -2.24, -0.06], "O245": [-3.1, -1.61, -1.54], "Si175": [0.02, 0.43, 3.99], "Si187": [-3.04, -0.51, -2.7], "O211": [3.56, -2.02, 0.48], "O226": [-2.73, -1.37, 3.43], "Si180": [-2.43, -2.93, 3.94], "C14": [-3.42, 1.65, 5.33], "Si13": [-3.57, -0.18, 5.53], "C24": [-2.51, -0.83, 6.85], "C4": [-5.23, -0.86, 5.26]}}, "change of HSE06's formation energy in a cell of twice the area, eV": 0.06, "higher_forms_without_the_electronic_search": {"r²SCAN": [{"eV_higher": 0.04, "net_spin_moment_mu_B": 0, "new_bonds_angstrom": {"Si172–C248": 2.0, "Si188–O226": 1.66, "O237–C248": 1.12}, "broken_bonds_angstrom": {"Si13–O226": 2.59, "Si172–O237": 3.06, "Si188–O237": 3.3}}, {"eV_higher": 0.49, "net_spin_moment_mu_B": 0, "new_bonds_angstrom": {"Si188–O226": 1.68, "O237–C248": 1.13}, "broken_bonds_angstrom": {"Si13–O226": 2.57, "Si172–O237": 4.34, "Si188–O237": 4.57}}, {"eV_higher": 0.63, "net_spin_moment_mu_B": 0, "new_bonds_angstrom": {"Si188–O226": 1.72, "O237–C248": 1.15}, "broken_bonds_angstrom": {"Si188–O237": 3.27}}, {"eV_higher": 2.26, "net_spin_moment_mu_B": 0, "new_bonds_angstrom": {"Si169–C248": 1.95, "O223–C248": 1.2}, "broken_bonds_angstrom": {"Si169–O223": 2.89}}]}}, {"charge": "+1", "formation_energy_eV": {"HSE06": 4.33, "HISS": 4.26, "r²SCAN": 4.75}, "in_HSE06": {"net_spin_moment_mu_B": 1, "atoms": [{"atom": "C248", "bonds_angstrom": {"O237": 1.166, "Si172": 2.006, "Si188": 2.007}, "bond_angles_degrees": [115.5, 117.2, 126.5], "iao_charge": -0.04}, {"atom": "O237", "bonds_angstrom": {"C248": 1.166}, "iao_charge": -0.11, "iao_charge_in_the_clean_stack": -0.93}, {"atom": "Si172", "bonds_angstrom": {"O238": 1.59, "O207": 1.591, "O220": 1.591, "C248": 2.006}, "bond_angles_degrees": [86.2, 97.5, 111.1, 118.6, 118.8, 119.8], "iao_charge": 1.75, "iao_charge_in_the_clean_stack": 1.86}, {"atom": "Si188", "bonds_angstrom": {"O244": 1.574, "O232": 1.579, "O234": 1.589, "C248": 2.007}, "bond_angles_degrees": [93.0, 97.4, 113.6, 114.8, 115.9, 117.8], "iao_charge": 1.73, "iao_charge_in_the_clean_stack": 1.85}], "new_bonds_angstrom": {"Si172–C248": 2.01, "Si188–C248": 2.01, "O237–C248": 1.17}, "broken_bonds_angstrom": {"Si172–O237": 2.72, "Si188–O237": 2.74}, "largest_move_of_a_host_atom_angstrom": {"within 5 Å": 1.75, "beyond": 0.11}, "hirshfeld_spins": {"O237": 0.4, "C248": 0.22, "Si172": 0.12, "Si188": 0.11}, "hyperfine_couplings_MHz": [{"atom": "Si172", "isotope": "Si-29", "isotropic": -174.7, "principal_values": [-209.7, -157.5, -157.0]}, {"atom": "Si188", "isotope": "Si-29", "isotropic": -166.7, "principal_values": [-200.2, -150.2, -149.8]}, {"atom": "O237", "isotope": "O-17", "isotropic": -30.1, "principal_values": [-178.8, 39.4, 48.9]}, {"atom": "C248", "isotope": "C-13", "isotropic": -67.4, "principal_values": [-98.9, -87.8, -15.4]}], "localised_orbitals": [{"eV": 0.46, "spin": "down", "filling": 0.0, "share_on_the_near_atoms": 0.98, "largest_shares": {"O237": 0.36, "C248": 0.26, "Si172": 0.12, "Si188": 0.11}}, {"eV": 2.49, "spin": "up", "filling": 0.0, "share_on_the_near_atoms": 0.99, "largest_shares": {"C248": 0.54, "O237": 0.27}}, {"eV": 2.73, "spin": "down", "filling": 0.0, "share_on_the_near_atoms": 0.99, "largest_shares": {"C248": 0.53, "O237": 0.28}}], "included_correction_for_periodic_images_eV": 0.18, "near_atoms_angstrom": {"C248": [0.05, 0.08, 0.06], "O237": [1.18, 0.02, 0.36], "Si172": [-0.3, 0.72, -1.81], "Si188": [-1.3, -0.17, 1.52], "O220": [-0.57, 2.15, -1.15], "O232": [-1.96, -1.49, 0.96], "O234": [-0.19, -0.37, 2.64], "O207": [1.13, 0.42, -2.41], "O244": [-2.29, 1.04, 1.67], "O238": [-1.59, 0.21, -2.59], "O223": [1.88, -1.98, -1.68], "Si167": [2.26, -0.76, -2.68], "O245": [-3.07, -1.53, -1.47], "Si190": [-3.05, -2.21, -0.01], "Si175": [0.06, 0.43, 4.03], "O211": [3.51, -1.97, 0.49], "Si187": [-3.09, -0.46, -2.67]}}, "change of HSE06's formation energy in a cell of twice the area, eV": 0.01, "higher_forms_without_the_electronic_search": {"HSE06": [{"eV_higher": 0.2, "net_spin_moment_mu_B": 1, "new_bonds_angstrom": {"Si172–C248": 1.9, "Si188–O226": 1.79, "O237–C248": 1.17}, "broken_bonds_angstrom": {"Si172–O237": 2.82, "Si188–O237": 3.2}}, {"eV_higher": 0.38, "net_spin_moment_mu_B": 1, "new_bonds_angstrom": {"Si172–C248": 1.99, "Si188–O226": 1.61, "O237–C248": 1.11}, "broken_bonds_angstrom": {"Si13–O226": 2.96, "Si172–O237": 3.03, "Si188–O237": 3.26}}], "r²SCAN": [{"eV_higher": 0.14, "net_spin_moment_mu_B": 1, "new_bonds_angstrom": {"Si169–C248": 1.93, "O223–C248": 1.21}, "broken_bonds_angstrom": {"Si169–O223": 2.9}}, {"eV_higher": 0.18, "net_spin_moment_mu_B": 1, "new_bonds_angstrom": {"Si172–C248": 1.89, "Si188–O226": 1.79, "O237–C248": 1.18}, "broken_bonds_angstrom": {"Si172–O237": 2.83, "Si188–O237": 3.2}}, {"eV_higher": 0.37, "net_spin_moment_mu_B": 1, "new_bonds_angstrom": {"Si172–C248": 1.98, "Si188–O226": 1.61, "O237–C248": 1.12}, "broken_bonds_angstrom": {"Si13–O226": 2.94, "Si172–O237": 3.03, "Si188–O237": 3.27}}, {"eV_higher": 0.57, "net_spin_moment_mu_B": 1, "new_bonds_angstrom": {"Si169–C248": 1.88, "O196–C248": 1.2}, "broken_bonds_angstrom": {"Si169–O196": 2.76}}, {"eV_higher": 0.76, "net_spin_moment_mu_B": 1, "new_bonds_angstrom": {"Si172–C248": 1.89, "O237–C248": 1.22}, "broken_bonds_angstrom": {"Si172–O237": 2.58}}, {"eV_higher": 1.19, "net_spin_moment_mu_B": 1, "new_bonds_angstrom": {"O223–C248": 1.32}}]}}, {"charge": "0", "formation_energy_eV": {"HSE06": 4.64, "HISS": 4.81, "r²SCAN": 4.72}, "in_HSE06": {"net_spin_moment_mu_B": 0, "atoms": [{"atom": "C248", "bonds_angstrom": {"O237": 1.218, "Si172": 1.882, "Si188": 1.885}, "bond_angles_degrees": [114.6, 116.0, 128.1], "iao_charge": -0.21}, {"atom": "Si172", "bonds_angstrom": {"O220": 1.616, "O207": 1.62, "O238": 1.629, "C248": 1.882}, "bond_angles_degrees": [91.7, 103.1, 106.2, 113.9, 115.9, 124.7], "iao_charge": 1.65, "iao_charge_in_the_clean_stack": 1.86}, {"atom": "O237", "bonds_angstrom": {"C248": 1.218}, "iao_charge": -0.37, "iao_charge_in_the_clean_stack": -0.93}, {"atom": "Si188", "bonds_angstrom": {"O244": 1.608, "O232": 1.608, "O234": 1.612, "C248": 1.885}, "bond_angles_degrees": [100.0, 104.5, 108.6, 112.1, 112.5, 118.8], "iao_charge": 1.66, "iao_charge_in_the_clean_stack": 1.85}], "new_bonds_angstrom": {"Si172–C248": 1.88, "Si188–C248": 1.89, "O237–C248": 1.22}, "broken_bonds_angstrom": {"Si172–O237": 2.63, "Si188–O237": 2.66}, "largest_move_of_a_host_atom_angstrom": {"within 5 Å": 1.72, "beyond": 0.07}, "localised_orbitals": [{"eV": 0.3, "spin": "both", "filling": 1.0, "share_on_the_near_atoms": 0.98, "largest_shares": {"O237": 0.46, "C248": 0.21, "Si172": 0.1, "Si188": 0.09}}, {"eV": 4.27, "spin": "both", "filling": 0.0, "share_on_the_near_atoms": 0.89, "largest_shares": {"C248": 0.41, "O237": 0.28}}], "included_correction_for_periodic_images_eV": 0.0, "near_atoms_angstrom": {"C248": [0.0, 0.0, 0.0], "O237": [1.18, -0.11, 0.29], "Si172": [-0.33, 0.65, -1.74], "Si188": [-1.22, -0.17, 1.43], "O220": [-0.6, 2.14, -1.17], "O234": [-0.19, -0.39, 2.65], "O207": [1.1, 0.43, -2.48], "O232": [-2.05, -1.51, 1.09], "O244": [-2.26, 1.02, 1.7], "O238": [-1.62, 0.26, -2.65], "O223": [1.84, -2.02, -1.74], "Si167": [2.21, -0.74, -2.66], "O245": [-3.04, -1.48, -1.43], "Si190": [-3.05, -2.19, 0.02], "Si175": [0.06, 0.41, 4.0], "O211": [3.48, -1.97, 0.48], "Si187": [-3.08, -0.44, -2.65]}}, "change of HSE06's formation energy in a cell of twice the area, eV": 0.01, "higher_forms_without_the_electronic_search": {"HSE06": [{"eV_higher": 0.33, "net_spin_moment_mu_B": 0, "new_bonds_angstrom": {"Si172–Si188": 2.43, "O237–C248": 1.12}, "broken_bonds_angstrom": {"Si172–O237": 4.33, "Si188–O237": 4.14}}], "r²SCAN": [{"eV_higher": 0.18, "net_spin_moment_mu_B": 0, "new_bonds_angstrom": {"Si172–Si188": 2.42, "O237–C248": 1.12}, "broken_bonds_angstrom": {"Si172–O237": 4.35, "Si188–O237": 4.16}}, {"eV_higher": 1.03, "net_spin_moment_mu_B": 0, "new_bonds_angstrom": {"Si180–O232": 1.63, "Si188–O226": 1.77, "Si188–C248": 1.94, "Si190–C248": 1.92, "O237–C248": 1.28}, "broken_bonds_angstrom": {"Si180–O226": 2.45, "Si188–O237": 2.85, "Si190–O232": 2.63}}, {"eV_higher": 1.17, "net_spin_moment_mu_B": 0, "new_bonds_angstrom": {"Si169–C248": 1.98, "O196–C248": 1.29}, "broken_bonds_angstrom": {"Si169–O196": 2.57}}, {"eV_higher": 1.35, "net_spin_moment_mu_B": 0, "new_bonds_angstrom": {"Si169–C248": 1.91, "O223–C248": 1.31}, "broken_bonds_angstrom": {"Si169–O223": 2.76}}, {"eV_higher": 1.86, "net_spin_moment_mu_B": 0, "new_bonds_angstrom": {"Si172–C248": 1.91, "Si190–C248": 2.1, "O237–C248": 1.28}, "broken_bonds_angstrom": {"Si172–O237": 2.45}}]}}, {"charge": "−1", "formation_energy_eV": {"HSE06": 7.41, "HISS": 7.72, "r²SCAN": 6.98}, "in_HSE06": {"net_spin_moment_mu_B": 1, "atoms": [{"atom": "C248", "bonds_angstrom": {"O237": 1.355, "Si188": 1.8, "Si190": 1.836}, "bond_angles_degrees": [110.1, 124.1, 124.9], "iao_charge": -0.47}, {"atom": "Si188", "bonds_angstrom": {"O244": 1.617, "O232": 1.627, "O234": 1.638, "C248": 1.8}, "bond_angles_degrees": [92.0, 107.5, 109.8, 111.1, 117.0, 117.6], "iao_charge": 1.65, "iao_charge_in_the_clean_stack": 1.85}, {"atom": "O237", "bonds_angstrom": {"C248": 1.355, "Si172": 1.614}, "bond_angles_degrees": [128.0], "iao_charge": -0.59, "iao_charge_in_the_clean_stack": -0.93}, {"atom": "Si190", "bonds_angstrom": {"O246": 1.621, "O245": 1.632, "O225": 1.645, "C248": 1.836}, "bond_angles_degrees": [102.4, 104.3, 107.1, 112.1, 112.8, 116.6], "iao_charge": 1.65, "iao_charge_in_the_clean_stack": 1.84}, {"atom": "O232", "bonds_angstrom": {"Si188": 1.627, "Si180": 1.671}, "bond_angles_degrees": [122.7], "iao_charge": -0.9, "iao_charge_in_the_clean_stack": -0.92}], "new_bonds_angstrom": {"Si180–O232": 1.67, "Si188–C248": 1.8, "Si190–C248": 1.84, "O237–C248": 1.35}, "broken_bonds_angstrom": {"Si188–O237": 2.8, "Si190–O232": 2.62}, "largest_move_of_a_host_atom_angstrom": {"within 5 Å": 1.19, "beyond": 0.27}, "hirshfeld_spins": {"C248": 0.58, "O237": 0.14}, "hyperfine_couplings_MHz": [{"atom": "C248", "isotope": "C-13", "isotropic": 66.6, "principal_values": [-5.3, -2.6, 207.7]}, {"atom": "Si172", "isotope": "Si-29", "isotropic": -72.5, "principal_values": [-81.1, -68.4, -68.1]}, {"atom": "O237", "isotope": "O-17", "isotropic": -37.0, "principal_values": [-78.5, -17.0, -15.4]}, {"atom": "Si190", "isotope": "Si-29", "isotropic": 47.0, "principal_values": [41.0, 48.7, 51.3]}], "localised_orbitals": [{"eV": 1.17, "spin": "up", "filling": 1.0, "share_on_the_near_atoms": 0.97, "largest_shares": {"C248": 0.59, "O237": 0.16}}, {"eV": 4.45, "spin": "down", "filling": 0.0, "share_on_the_near_atoms": 0.95, "largest_shares": {"C248": 0.56, "O237": 0.11}}], "included_correction_for_periodic_images_eV": 0.14, "near_atoms_angstrom": {"O237": [-0.48, -0.64, -0.62], "C248": [-1.54, -0.95, 0.17], "Si172": [-0.39, 0.51, -1.74], "O220": [-0.55, 1.99, -1.12], "O234": [-0.2, -0.26, 2.58], "Si188": [-1.67, -0.56, 1.92], "O207": [1.1, 0.34, -2.34], "O238": [-1.64, 0.29, -2.77], "O223": [2.0, -2.06, -1.71], "O244": [-2.61, 0.75, 2.06], "Si167": [2.25, -0.76, -2.64], "Si190": [-2.88, -2.11, -0.32], "O232": [-2.36, -2.0, 2.25], "Si175": [0.06, 0.45, 3.99], "O245": [-3.12, -1.79, -1.9], "O211": [3.64, -1.99, 0.49], "Si187": [-3.06, -0.49, -2.82], "O246": [-2.4, -3.65, -0.34], "O225": [-4.33, -1.92, 0.44], "Si180": [-2.37, -2.67, 3.78]}}, "change of HSE06's formation energy in a cell of twice the area, eV": 0.07, "higher_forms_without_the_electronic_search": {"r²SCAN": [{"eV_higher": 0.38, "net_spin_moment_mu_B": 1, "new_bonds_angstrom": {"Si172–C248": 1.83, "Si180–O232": 1.72, "Si190–C248": 1.86, "O237–C248": 1.36}, "broken_bonds_angstrom": {"Si172–O237": 2.53, "Si190–O232": 2.63}}, {"eV_higher": 0.46, "net_spin_moment_mu_B": 1, "new_bonds_angstrom": {"Si172–C248": 1.82, "Si180–O232": 1.71, "Si188–C248": 1.82, "Si190–O237": 1.64, "O237–C248": 1.37}, "broken_bonds_angstrom": {"Si172–O237": 2.62, "Si188–O237": 2.6, "Si190–O232": 2.68}}, {"eV_higher": 0.52, "net_spin_moment_mu_B": 1, "new_bonds_angstrom": {"Si172–C248": 1.81, "Si180–O232": 1.71, "Si188–C248": 1.82, "Si190–O237": 1.64, "O237–C248": 1.37}, "broken_bonds_angstrom": {"Si172–O237": 2.58, "Si188–O237": 2.61, "Si190–O232": 2.69}}, {"eV_higher": 1.07, "net_spin_moment_mu_B": 1, "new_bonds_angstrom": {"Si167–O237": 1.92, "Si172–C248": 1.81, "Si188–C248": 1.8, "O237–C248": 1.35}, "broken_bonds_angstrom": {"Si172–O237": 2.49, "Si188–O237": 2.82}}, {"eV_higher": 1.12, "net_spin_moment_mu_B": 1, "new_bonds_angstrom": {"Si172–C248": 1.84, "Si188–C248": 1.84, "O237–C248": 1.27}, "broken_bonds_angstrom": {"Si172–O237": 2.62, "Si188–O237": 2.66}}]}}, {"charge": "−2", "formation_energy_eV": {"HSE06": 11.38, "HISS": 12.22, "r²SCAN": 10.5}, "in_HSE06": {"net_spin_moment_mu_B": 0, "atoms": [{"atom": "C248", "bonds_angstrom": {"O237": 1.464, "Si188": 1.764, "Si190": 1.778}, "bond_angles_degrees": [107.2, 116.5, 119.1], "iao_charge": -0.88}, {"atom": "Si188", "bonds_angstrom": {"O244": 1.639, "O232": 1.643, "O234": 1.672, "C248": 1.764}, "bond_angles_degrees": [102.3, 105.4, 109.7, 111.5, 112.0, 115.9], "iao_charge": 1.62, "iao_charge_in_the_clean_stack": 1.85}, {"atom": "O237", "bonds_angstrom": {"C248": 1.464, "Si172": 1.596}, "bond_angles_degrees": [105.4], "iao_charge": -0.68, "iao_charge_in_the_clean_stack": -0.93}, {"atom": "Si190", "bonds_angstrom": {"O246": 1.649, "O245": 1.656, "O225": 1.677, "C248": 1.778}, "bond_angles_degrees": [97.7, 105.7, 107.5, 108.8, 114.1, 120.7], "iao_charge": 1.6, "iao_charge_in_the_clean_stack": 1.84}, {"atom": "O232", "bonds_angstrom": {"Si180": 1.641, "Si188": 1.643}, "bond_angles_degrees": [129.2], "iao_charge": -0.91, "iao_charge_in_the_clean_stack": -0.92}], "new_bonds_angstrom": {"Si180–O232": 1.64, "Si188–C248": 1.76, "Si190–C248": 1.78, "O237–C248": 1.46}, "broken_bonds_angstrom": {"Si188–O237": 2.75, "Si190–O232": 2.7}, "largest_move_of_a_host_atom_angstrom": {"within 5 Å": 1.22, "beyond": 0.44}, "localised_orbitals": [{"eV": 1.27, "spin": "both", "filling": 1.0, "share_on_the_near_atoms": 0.95, "largest_shares": {"C248": 0.3, "O237": 0.29, "Si188": 0.1, "Si190": 0.09}}, {"eV": 3.36, "spin": "both", "filling": 1.0, "share_on_the_near_atoms": 0.97, "largest_shares": {"C248": 0.59, "O237": 0.12}}], "included_correction_for_periodic_images_eV": 0.79, "near_atoms_angstrom": {"O237": [-0.35, -0.77, -0.6], "Si172": [-0.38, 0.42, -1.67], "C248": [-1.68, -0.77, 0.02], "O220": [-0.53, 1.94, -1.12], "Si188": [-1.73, -0.56, 1.77], "O234": [-0.26, -0.25, 2.51], "O207": [1.12, 0.34, -2.34], "O238": [-1.57, 0.19, -2.78], "O223": [2.06, -2.07, -1.72], "Si190": [-2.83, -2.06, -0.38], "O244": [-2.7, 0.69, 2.2], "Si167": [2.27, -0.75, -2.62], "O232": [-2.39, -1.97, 2.28], "Si175": [0.02, 0.42, 3.93], "Si187": [-3.01, -0.55, -2.77], "O245": [-3.16, -1.94, -2.0], "O211": [3.67, -2.03, 0.5], "O246": [-2.35, -3.64, -0.38], "O225": [-4.3, -1.94, 0.4], "Si180": [-2.36, -2.66, 3.77]}}, "change of HSE06's formation energy in a cell of twice the area, eV": 0.02, "higher_forms_without_the_electronic_search": {"HSE06": [{"eV_higher": 0.07, "net_spin_moment_mu_B": 0, "new_bonds_angstrom": {"Si172–C248": 1.79, "Si180–O232": 1.66, "Si188–C248": 1.9, "Si190–C248": 1.82, "O237–C248": 1.49}, "broken_bonds_angstrom": {"Si172–O237": 2.65, "Si190–O232": 2.61}}], "r²SCAN": [{"eV_higher": 0.12, "net_spin_moment_mu_B": 0, "new_bonds_angstrom": {"Si172–C248": 1.8, "Si180–O232": 1.68, "Si188–C248": 1.77, "Si190–O237": 1.68, "Si190–C248": 1.96, "O237–C248": 1.51}, "broken_bonds_angstrom": {"Si172–O237": 2.7, "Si188–O237": 2.66, "Si190–O232": 2.48}}, {"eV_higher": 1.85, "net_spin_moment_mu_B": 0, "new_bonds_angstrom": {"Si167–O237": 1.91, "Si172–C248": 1.81, "Si188–C248": 1.79, "O237–C248": 1.36}, "broken_bonds_angstrom": {"Si172–O237": 2.48, "Si188–O237": 2.82}}]}}], "to_add_to_HSE06's_formation_energies_eV": {"with C from 4H-SiC that is in equilibrium with the element Si": 0.55}, "charges_tried_and_not_held": {"r²SCAN": {"−3": "an electron lay in the stack's own empty states, wholly or in part"}}, "agreement_of_the_functionals": {"formation_energies_of_one_sign": "5 of 5"}, "run_times": ["r²SCAN relaxation in our DFT code, 48 runs (247 to 248 atoms): 31 to 1,034 s each on 16 vCPUs (AMD EPYC, AMD EPYC 9755, Intel Xeon, Intel Xeon 6975P-C).", "search of the defect's forms with the learned potential PET-MAD, 2 runs (248 atoms): 415 to 520 s each on 16 vCPUs (AMD EPYC).", "r²SCAN single point with a search for lower states in our DFT code, 8 runs (247 to 248 atoms): 78 to 393 s each on 16 vCPUs (AMD EPYC, AMD EPYC 9755, Intel Xeon).", "r²SCAN rough single points on the proposed forms in our DFT code, 5 runs (248 atoms): 33 to 197 s each on 16 vCPUs (AMD EPYC, AMD EPYC 9755, Intel Xeon, Intel Xeon 6975P-C).", "relaxations with a learned potential, and not DFT, 10 runs (248 atoms): 5 to 22 s each on one shared H100.", "HSE06 relaxation in our DFT code, 9 runs (247 to 248 atoms): 183 to 3,147 s each on 16 vCPUs (AMD EPYC, Intel Xeon, Intel Xeon 6975P-C).", "HSE06 single point with a search for lower states in our DFT code (247 atoms): 29 s on one H200.", "HSE06 relaxation in our DFT code, 6 runs (248 to 495 atoms): 37 to 75 s each on one H100.", "HSE06 single point with a search for lower states in our DFT code, 10 runs (248 atoms): 26 to 87 s each on one H100.", "r²SCAN single point with a search for lower states in our DFT code, 2 runs (248 atoms): 10 s each on one H100.", "HISS single point with a search for lower states in our DFT code, 5 runs (248 atoms): 41 to 87 s each on one H100.", "HISS single point with a search for lower states in our DFT code (247 atoms): 47 s on one H200.", "TASK single point with a search for lower states in our DFT code, 5 runs (248 atoms): 10 to 18 s each on one H100.", "TASK single point with a search for lower states in our DFT code (247 atoms): 69 s on 16 vCPUs (AMD EPYC).", "r²SCAN relaxation in our DFT code (247 atoms): 16 s on one H100.", "HSE06 relaxation in our DFT code (494 atoms): 749 s on 32 vCPUs (AMD EPYC)."]}